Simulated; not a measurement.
{"formula": "Mn3O4", "space_group": "I4_1/amd", "property": "relaxed structure and ground state", "method": {"name": "PBE+D3", "program": "dft", "in_general": "The crystal is relaxed with density functional theory in a plane-wave PAW code, using PBE+D3, with spin. That is PBE, a GGA functional, with the D3(BJ) correction for dispersion forces. DFT starts from a learned potential's guess (PET-MAD or PET-OMat) where that lies near the starting structure, and from the starting structure too where the guess goes far. A few collinear magnetic orders are tried wherever a moment survives, and the relaxation keeps the starting symmetry unless such an order lowers it. All this is at 0 K, for perfectly ordered crystals, without zero-point energy, spin–orbit coupling or a Hubbard U."}, "caution": "Some of these results are doubtful; see the notes after them.", "values": {"volume_Å3_per_atom": 11.05, "density_g_per_cm3": 4.91, "formation_energy_eV_per_atom": -1.661, "band_gap_eV": 0.81, "least_direct_gap_eV": 0.83, "magnetic_order": "antiferromagnetic", "net_spin_moment_μB_per_formula_unit": 0.0, "largest_atomic_spin_moment_μB": 3.7}, "structure": {"origin_choice": 2, "cell": {"a": 5.728, "c": 9.433}, "sites": [["Mn", "4a", 0, 0.75, 0.125], ["Mn", "8d", 0, 0, 0.5], ["O", "16h", 0, 0.0248, 0.2556]], "relaxed_in": "PBE+D3", "starting_structure": "a measured one from the Crystallography Open Database", "before_relaxation": {"space_group": "I4_1/amd", "origin_choice": 2, "cell": {"a": 5.769, "c": 9.46}, "sites": [["Mn", "4a", 0, 0.75, 0.125], ["Mn", "8d", 0, 0, 0.5], ["O", "16h", 0, 0.0277, 0.2592]]}}, "measured": ["Measured at 295 K: a = 5.769 Å and c = 9.460 Å (Baron et al., American Mineralogist 83, 786, 1998; COD 9001963). The relaxed volume is 1.7% smaller. In the measured cell, the relaxed fractional coordinates put every atom within 0.04 Å of its measured place."], "notes_on_the_results": {"notes": ["Relaxed Mn₃O₄: space group I4_1/amd, 14 atoms in the primitive cell, 11.05 Å³ per atom, 4.91 g/cm³", "Neighbours: Mn1 has 4 O at 2.00 Å [MnO₄ tetrahedron, angles 104 to 112°]. Mn2 has 6 O (4 at 1.93 and 2 at 2.31 Å) [MnO₆ octahedron, uneven bonds, angles 84 to 96°]. O has 4 Mn (2 at 1.93, 1 at 2.00 and 1 at 2.31 Å). The shortest Mn–Mn distance is 2.86 Å.", "Formation energy: −1.661 eV per atom, from antiferromagnetic γ-Mn (space group I4/mmm, not its usual form) and O₂ molecules.", "D3's coefficients for Mn aren't steady in this crystal. As its lengths go from 85% to 102%, their change moves D3's energy by 53 meV per atom, by the program s-dftd3. In our tests of HSE06+D3, crystals in which it moved by over 8 meV per atom typically came out 2% larger in volume than in r²SCAN+rVV10, and others 3% smaller. So this cell and its energy may be false.", "Magnetism: antiferromagnetic, with no net moment. Spins are opposed in all of the Mn2–Mn2 pairs at 2.86 Å and in half at 3.11 Å. The spins form (110) layers 1.0 Å apart, two up and two down. The moments within atomic spheres, whose radii are about 0.4 of each atom's shortest bond and so grow with it, are Mn1 ±3.70, Mn2 ±3.06, O ±0.04 μB.", "This is the lowest state found from 16 collinear starts. On the structure relaxed from parallel spins, rougher runs with fewer k-points give the states these energies in meV per Mn, by the share of pairs that are opposed: this order (all of Mn2–Mn2 at 2.90 Å, half of Mn1–Mn2 at 3.45 Å and all of Mn1–Mn1 at 3.75 Å), −148; 3/4 of Mn2–Mn2 at 2.90 Å, 5/8 of Mn1–Mn2 at 3.45 Å and 1/4 of Mn1–Mn1 at 3.75 Å, −146; half of Mn2–Mn2 at 2.90 Å, 3/4 of Mn1–Mn2 at 3.45 Å and none of Mn1–Mn1 at 3.75 Å, −144; parallel, 0. With each relaxed and with the full k-points, this state lies 162 meV per Mn below parallel spins. The list leaves out further states, from −142 up. In the list, the state at 0 is a metal.", "By our own fit to the orders' energies, the couplings compete. So a non-collinear order, which this search leaves out, is likely to be lower on the undistorted crystal, although this order's distortion can make up for that.", "This order strains the crystal by up to 0.8% and shifts atoms by up to 0.05 Å, which is averaged out in the structure above. Before that averaging, Mn2 has 6 O (4 at 1.90 to 1.95 and 2 at 2.30 to 2.32 Å).", "Band gap (PBE+D3): 0.81 eV, indirect, from a point near k = (0.31, 0.31, 0) to a point near k = (0.5, 0.5, 0.33). The least direct gap is 0.83 eV, at a point near k = (0.5, 0.5, 0.33). Here k is in the reciprocal axes of the conventional cell."], "on_the_method": {"caveats": ["D3's coefficients for Mn aren't steady in this crystal. As its lengths go from 85% to 102%, their change moves D3's energy by 53 meV per atom, by the program s-dftd3. In our tests of HSE06+D3, crystals in which it moved by over 8 meV per atom typically came out 2% larger in volume than in r²SCAN+rVV10, and others 3% smaller. So this cell and its energy may be false.", "D3's coefficients change steeply with this crystal's size, which may have given it a false cell, energy, modulus or magnetic order."]}}, "run_times": {"this_calculation": ["PBE+D3 single point, 16 runs (spin-polarised): from 8 s (14 atoms, 75 k-points) to 80 s (14 atoms, 5×5×5 k-mesh, light settings) on 4 vCPUs, summing to 7.8 min.", "PBE+D3 single point, 8 runs (spin-polarised): from 14 s (14 atoms, 256 k-points) to 71 s (28 atoms, 128 k-points) on 16 vCPUs, summing to 4.0 min.", "PBE+D3 relaxation, 5 runs (spin-polarised): from 29 s (14 atoms, 5×5×5 k-mesh, 6 steps) to 3.5 min (28 atoms, 64 k-points, 8 steps) on 16 vCPUs, summing to 6.8 min.", "PBE+D3 single point with band energies, 3 runs (14 atoms, 256 k-points, spin-polarised): from 37 s (bands at 35 k-points) to 53 s (bands at 243 k-points) on 16 vCPUs (Intel Xeon), summing to 2.2 min.", "s-dftd3, D3 dispersion energies at several volumes (14 atoms): 1 s on 4 vCPUs (AMD EPYC).", "Together these used 4.0 vCPU-hours."]}}